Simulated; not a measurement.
{"step": "SiH2Cl2* → SiHCl2* + H*", "covered_by": "Si*, 16 in the cell, or 13.7 a nm²", "face": "CoSi(100)", "about": "Part of a network of reactions for the thermal atomic layer deposition of CoSi on itself. The slab was cut from the crystal at rev-vdW-DF2's lattice (a = 4.419 Å), and is 7.5 Å thick, with its lowest 50% of atoms held and Co and Si outermost. In rev-vdW-DF2 it had the lowest surface energy, by only 1 to 3%, of 29 endings of 6 low-index faces that aren't polar, each in its smallest cell, at chemical potentials midway between those of the film's equilibria with its two neighbouring solids. In rev-vdW-DF2's tests of this slab with Cl, CO and an adatom, a finer k-mesh than the energies' moved an energy of adsorption by up to 0.008 eV (0.5%), a wider cell (where the site was the same) by 0.005 eV (0.3%), and more held layers by 0.01 eV (0.7%), where the percentages are of those energies' mean size. The clean slab has no moment in rev-vdW-DF2, but r²SCAN+rVV10 has a magnetic state that is 20 meV an atom lower, which isn't used.", "method": "Plane-wave PAW DFT in our DFT code. rev-vdW-DF2 made the structures and vibrations, from starts that learned potentials proposed, and r²SCAN+rVV10, optB88-vdW and RPBE are single points on those structures. optB88-vdW is close kin to rev-vdW-DF2, so their agreement shows little. RPBE has no dispersion, so it binds large fragments too weakly, to the slab and to each other. A star marks what is adsorbed. Energies are electronic, with no zero-point energy unless they say so. PET-MAD ran with D3 dispersion. The slab is Co48Si48, with its lowest 48 atoms held, in a cell of 1.17 nm² by 27.5 Å, with a dipole correction. Its k-mesh is 2×2 shifted for structures and 3×3 for energies, which are extrapolated from a Gaussian smearing of 0.2 eV. Each energy had a search for lower electronic states. rev-vdW-DF2's also tested for a magnet, and the other methods have spin only where it found one. In a bond or a structure the slab's atoms are marked (s) and the layer's (l), and z is from the slab's highest atom under the layer alone. Atoms count as bonded within 1.22 times the sum of their covalent radii plus 0.1 Å, and hollows of different stacking aren't told apart. Wavenumbers are with the slab held still, so by the reduced mass the stretch of a bond to one of its atoms is too low, by up to about half where that atom is much the lighter. The layer is held still too, so the stretch of a heavy atom's bond to one of its light atoms can be several times too low. The layer serves as the surface. Its atoms stay near their places in the lowest arrangement found in which all touch the slab, and none of the slab's moves by over about 1.8 Å. Each energy is taken against that layer alone. Whatever the equation names is added to the whole layer. Whether such a layer would form, or last at a process's temperature, isn't tested here. Each reactant and product is at its lowest found, in a cell of its own with the whole layer. But SiH2Cl2* was sought by landing the free molecule, so a lower form may lie behind a barrier. A path may pass through such a form, and the values still count from the given one.", "the_layer_alone_in_rev-vdW-DF2": {"copies_by_their_bonds": {"Si to 1 Co and 1 Si": 6, "Si to 2 Co and 1 Si": 3, "Si to 1 Co": 2, "Si to 2 Co and 2 Si": 2, "Si to 1 Si": 2, "Si to 2 Co and 3 Si": 1}, "contacts_of_bonding_length_between_copies": {"Si–Si": 22}}, "search": "The learned potential PET-MAD began 18 scans and 40 guesses with the bonds half made, and refined the lowest. DFT tried 3 of its lowest paths, and a lower one may exist. Moves between sites are taken to be faster than the step.", "known_errors": ["Against 15 barriers of small molecules on Ru, Rh, Ir and NiAl, derived from measurements (three are those of functionals that match molecular beams, one of them RPBE), the mean absolute error was 0.41 eV (46% of the mean size) in rev-vdW-DF2, 0.50 (55%) in r²SCAN+rVV10, 0.35 (39%) in optB88-vdW and 0.16 (18%) in RPBE. On average rev-vdW-DF2 put the 7 from the gas 0.56 eV (77%) too low, the 5 splittings on the surface 0.29 eV (31%) too low and the 3 recombinations 0.28 eV (22%) too high. In rev-vdW-DF2, 29 differences between them of over 0.2 eV (0.87 on average) were 58% off, and 86% had the right sign. So rev-vdW-DF2 missed our pass mark (0.2 eV and 25%, with differences under 50% off and 85% right in sign). RPBE met it. Trends between faces are barely tested. No measured case had a halogen, a precursor or a large ligand, or was on Mo or a silicide.", "That check is of clean faces. Among spectators only two values were checked, water's binding among O on Ru and CO's barrier to burning among O on Rh (with 0.44 of a layer, against the measured 0.5), and the mean absolute error was 0.18 eV (20% of the mean size) in rev-vdW-DF2, 0.33 (37%) in r²SCAN+rVV10, 0.18 (21%) in optB88-vdW and 0.27 (30%) in RPBE. These are too few for a pass.", "A lower arrangement may exist. A fragment that is no step's reactant has seldom had such a start.", "Of 161 random states and tops on covered faces, a search twice as long from another seed found one lower by over 0.1 eV for 29 (18%), by 1.12 eV at most, and only a higher one for 25. It found one for 1 of the 2 that had none.", "In 14 random cases with no spin in the narrower cells, VASP's r²SCAN+rVV10 gave the saddles' heights over their two ends within 0.008 eV of this program's on average (1.0% of their mean size), and 0.04 eV at worst."], "outcome": "The top is a saddle that was converged on DFT's forces, with a negative curvature along its mode. DFT relaxations from its two sides gave the structures before and after it. Those could stop at 0.05 eV/Å, so either may be a shelf and no true minimum.", "top_above_the_reactants_eV": {"covered": {"rev-vdW-DF2": 0.45, "r²SCAN+rVV10": 0.5, "optB88-vdW": 0.53, "RPBE": 0.6, "range": "0.15 eV, 29% of their mean size (0.08 eV without RPBE)"}, "clean": {"rev-vdW-DF2": 0.3, "r²SCAN+rVV10": 0.34, "optB88-vdW": 0.33, "RPBE": 0.32}}, "top_above_the_free_molecule_eV": {"covered": {"rev-vdW-DF2": 0.04, "r²SCAN+rVV10": 0.08, "optB88-vdW": 0.02, "RPBE": 0.81, "range": "0.79 eV, 333% of their mean size (0.06 eV without RPBE)", "signs": "too near zero to tell"}, "clean": {"rev-vdW-DF2": -1.36, "r²SCAN+rVV10": -1.54, "optB88-vdW": -1.28, "RPBE": -0.4}}, "top_above_the_products_eV": {"covered": {"rev-vdW-DF2": 1.43, "r²SCAN+rVV10": 1.53, "optB88-vdW": 1.53, "RPBE": 1.81, "range": "0.38 eV, 24% of their mean size (0.10 eV without RPBE)"}, "clean": {"rev-vdW-DF2": 0.38, "r²SCAN+rVV10": 0.49, "optB88-vdW": 0.26, "RPBE": 0.3}}, "reaction_energy_eV": {"covered": {"rev-vdW-DF2": -0.98, "r²SCAN+rVV10": -1.03, "optB88-vdW": -1.01, "RPBE": -1.21, "range": "0.23 eV, 22% of their mean size (0.05 eV without RPBE)", "signs": "agree"}, "clean": {"rev-vdW-DF2": -0.08, "r²SCAN+rVV10": -0.15, "optB88-vdW": 0.06, "RPBE": 0.02}}, "rise_of_the_top_from_the_clean_face_eV": {"rev-vdW-DF2": 1.4, "r²SCAN+rVV10": 1.63, "optB88-vdW": 1.3, "RPBE": 1.22, "range": "0.41 eV, 30% of their mean size (0.33 eV without RPBE)", "signs": "agree"}, "rates": {"about": "By transition-state theory, at kT/h over the highest in free energy of the top and the two sides, with no tunnelling, diffusion or count of equivalent paths. Where two fragments meet, a constant is per site, and is to be multiplied by both coverages. The adsorbate's atoms vibrate harmonically on a rigid slab, with imaginary modes and those under 50 cm⁻¹ raised to that, which understates the entropy of what is loosely bound. They leave out the layer's own vibrations and the entropy of its arrangements.", "°C": [200, 300, 400], "forward": {"rev-vdW-DF2_zero_point_change_to_the_top_eV": -0.08, "rev-vdW-DF2_prefactor_over_the_top_at_300_°C_per_s": "1.3e+12", "log10_rate_constant_per_s": {"rev-vdW-DF2": [8.1, 8.8, 9.3], "r²SCAN+rVV10": [7.6, 8.4, 9.0], "optB88-vdW": [7.3, 8.2, 8.8], "RPBE": [6.5, 7.5, 8.2], "range": [1.6, 1.3, 1.1], "range_without_RPBE": [0.8, 0.6, 0.5]}}, "backward": {"rev-vdW-DF2_zero_point_change_to_the_top_eV": -0.06, "rev-vdW-DF2_prefactor_over_the_top_at_300_°C_per_s": "9.0e+12", "log10_rate_constant_per_s": {"rev-vdW-DF2": [-1.6, 1.0, 2.8], "r²SCAN+rVV10": [-2.7, 0.1, 2.0], "optB88-vdW": [-2.7, 0.0, 2.0], "RPBE": [-5.7, -2.4, -0.1], "range": [4.1, 3.4, 2.9], "range_without_RPBE": [1.1, 1.0, 0.8]}}, "from_the_gas": {"about": "Of an ideal gas that is trapped at every collision, and then either leaves or takes this step, on 15 sites a nm².", "collisions_per_site_and_s_at_10_Pa": [8000.0, 7300.0, 6700.0], "log10_chance_per_collision": {"rev-vdW-DF2": [-3.8, -3.6, -3.5], "r²SCAN+rVV10": [-4.3, -4.1, -3.9], "optB88-vdW": [-3.7, -3.5, -3.4], "RPBE": [-12.1, -10.5, -9.3], "range": [8.4, 7.0, 5.9], "range_without_RPBE": [0.6, 0.6, 0.5]}}}, "in_rev-vdW-DF2": {"apart": {"SiH2Cl2*": "no bond to the slab", "SiHCl2*": "Si to 1 Si", "H*": "H to 1 Si"}, "along_the_path": {"before": {"eV_against_the_top_on_the_structures_mesh": -0.43, "parting_Si2–H4_Å": 1.49, "bonded": "no bond to the slab"}, "top": {"eV_against_the_top_on_the_structures_mesh": 0.0, "parting_Si2–H4_Å": 1.61, "bonded": "Si to 1 Si"}, "after": {"eV_against_the_top_on_the_structures_mesh": -0.92, "parting_Si2–H4_Å": 2.98, "bonded": "Si to 1 Si; H to 1 Si"}}, "at_the_top": {"bonds_to_the_slab_Å": {"Si2–Si(l)": [2.79]}, "own_bonds_Å": {"Cl1–Si2": 2.12, "Si2–H3": 1.49, "Si2–H4": 1.61, "Si2–Cl5": 2.08}, "bader_charge_e": -0.28, "bader_charges_e": {"Cl1": -0.74, "Si2": 2.36, "H3": -0.62, "H4": -0.54, "Cl5": -0.74}, "work_function_eV": {"the_layer_alone": 4.54, "with_it": 4.94}, "wavenumbers_cm-1": "256i 28 43 54 80 106 171 350 474 513 597 782 910 1363 2120", "structure_Å": "Cl1 0.00 0.00 4.67; Si2 -1.67 -1.25 4.34; H3 -1.42 -2.24 5.43; H4 -2.10 -2.33 3.22; Cl5 -3.44 -0.31 4.90; Si(l) -1.93 -0.09 1.81"}}, "notes": ["SiH2Cl2* is bound differently on the clean face (Si to 1 Co; H to 1 Co; Cl to 1 Co), so the two faces' values are of unlike states.", "SiH2Cl2* is taken as it lands from the gas, with no full bond from its Si to the slab. A form with one may be much lower, and may be the one in which it lands on another face.", "The two faces' tops are bound in unlike ways, so their difference includes a change of path.", "In RPBE the reactant lies above the free molecule at this structure, so barriers and rates from that state mean little there."], "doubts": ["Some of these results are doubtful; see the notes after them."], "notes_on_the_results": {"doubts": ["In rev-vdW-DF2 1 of 3 starts of SiH2Cl2* on the clean face didn't stay as they were. The lowest of those became SiHCl2* + H*, 0.18 eV above the given state, which may be short-lived.", "On PET-MAD 21 of 112 starts of SiH2Cl2* on the clean face broke up, so it may split as it lands. Its state is only the lowest that stayed whole."]}, "run_times": ["a search for a fragment's layers with the learned potential PET-MAD (120 atoms): 4,148 s on 16 vCPUs (AMD EPYC).", "anneals by molecular dynamics, and relaxations with a learned potential, and not DFT (112 atoms): 157 s on one shared H100.", "relaxations with a learned potential, and not DFT (112 atoms): 2 s on one shared H100.", "rev-vdW-DF2 relaxation of a slab in our DFT code, 5 runs (112 atoms): 84 to 175 s each on 16 vCPUs (AMD EPYC, Intel Xeon).", "rev-vdW-DF2 single point on a slab in our DFT code, with a search for lower electronic states, 4 runs (112 to 117 atoms): 28 to 774 s each on 16 vCPUs (AMD EPYC, Intel Xeon).", "a search for a fragment's poses with the learned potential PET-MAD (117 atoms): 743 s on 16 vCPUs (AMD EPYC).", "a search for a step's saddles with the learned potential PET-MAD (117 atoms): 3,205 s on 16 vCPUs (Intel Xeon).", "rev-vdW-DF2 search for a saddle and its ends in our DFT code, with the learned potential PET-MAD choosing the steps (117 atoms): 808 s on 16 vCPUs (Intel Xeon).", "r²SCAN+rVV10 single point on a slab in our DFT code, with a search for lower electronic states, 2 runs (112 to 117 atoms): 271 to 401 s each on 16 vCPUs (Intel Xeon).", "optB88-vdW single point on a slab in our DFT code, with a search for lower electronic states, 2 runs (112 to 117 atoms): 52 to 98 s each on 16 vCPUs (AMD EPYC, Intel Xeon).", "RPBE single point on a slab in our DFT code, with a search for lower electronic states, 2 runs (112 to 117 atoms): 88 to 97 s each on 16 vCPUs (AMD EPYC, Intel Xeon).", "rev-vdW-DF2 force constants of an adsorbate by finite differences in our DFT code (117 atoms): 608 s on 16 vCPUs (AMD EPYC)."]}